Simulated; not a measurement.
{"conductor": "Ru2Si (space group Pnma)", "space_group": "Pnma (62)", "shape": "a free-standing wire along [010]", "atoms_in_the_bare_cut's_repeat": "Ru3Si2", "nominal_diameter_nm_at_r²SCAN's_lattice": 0.45, "series": ["The wires of Ru2Si (space group Pnma) along [010]"], "about": "The ballistic conductance counts the channels that are open along the current, with the atoms at rest. It's the most that this perfect periodic structure could pass, with ideal contacts, and isn't a resistivity: a real line conducts far less once it's longer than a mean free path, and roughness can scatter its surface's states most.", "method": "Plane-wave PAW DFT in VASP, in r²SCAN, PBEsol and RPBE, at 450 eV, with the datasets Si and Ru_pv, about 11 Å of vacuum and no dipole correction. The structure is r²SCAN's, and in PBEsol and RPBE it's scaled evenly to that method's own bulk volume, without being relaxed again. The self-consistent run, which gives the work function, has a Gaussian smearing of 0.06 eV, and k-points that span 60 Å or more. In its fixed potential we took the bands and their slopes at 71 k-points in r²SCAN, on a mesh that is 6 times as fine near the Fermi level. Our own script then continued each level linearly across its cell of that mesh, found the chemical potential at 300 K, and averaged the number of open channels over the electrons' energies. The bulk's values are calculated likewise, along the same direction. The nominal diameter and cross-section are those of a cylinder that holds the conductor's atoms at the bulk's mean volume for an atom. The excess energy is at 0 K, over as much of the bulk crystal as its atoms make, with the rest as diamond Si. That is a lower bound, as the conductor may form a richer compound before it can stand beside that element. 1 fΩ m² is 10⁻¹⁵ Ω m², and one quantum is 77.5 µS.", "structure_found_by": "Of the round cuts of about this diameter through the crystal, we took the one that breaks the fewest bonds for its girth and keeps near the formula, by a count of bonds and not by DFT. It keeps r²SCAN's bulk lattice along its axis, in the shortest repeat. PBEsol relaxed all its atoms, both as cut and from a shaken start with no symmetry. The shaken one ended no lower, to within 4 meV, so r²SCAN then relaxed the other. Longer repeats and other packings weren't searched, so it needn't be the lowest form, and a real wire might reconstruct or break up. r²SCAN's relaxation has 0.1 eV of smearing, and k-points that span 80 Å or more. With those it also tried a start with parallel moments and one with mixed signs. The cell is 0.142 eV lower with moments, so it was relaxed again with them, and the other methods start from those. Each method's final run also started from larger moments, whose state is taken, with no further relaxation, if it's over 3 meV lower. r²SCAN was also searched again with its final run's settings, from parallel and mixed moments, and the lowest settled state is taken if it's over 3 meV lower, in that method alone and with no further relaxation. Another magnetic order may be lower still.", "tests": "Our sums gave free electrons' exact conductance within 1% in one, two and three dimensions, but they can miscount at a node or a small gap, usually upwards, unless the mesh there is very fine. Several metals' bulk conductances are within about 1% of those that a second code, our DFT code, gave by another method, and CoSi's and CuAl2's within 3%. A finer mesh moved most tested bulks' by at most about 1%. In six wires, of Cu, Ru, Mo, NiAl, CoSi and NbAs, a cutoff of 600 eV, 5 Å more vacuum or denser k-points in the self-consistent run moved r²SCAN's conductance by at most 1.3%, its excess energy by 0.2% and its work function by 0.09 eV (2%). Two other settings matter more. ", "lab_check": "The conductance hasn't been checked against measurements. The work functions missed our check, on 24 clean faces of ten elements, in films of 1.5 nm or more, against Derry, Kern and Worth's recommended values (as arXiv:1902.07811 quotes them). On average r²SCAN's were 0.28 eV (5.9%) off, PBEsol's 0.20 eV (4.2%) and RPBE's 0.41 eV (8.7%), mostly too low, where our mark was 5%. Their changes between faces were 38 to 43% off, against a mark of 35%, though about 89% had the right sign.", "doubts": ["Some of these results are doubtful; see the notes after them."], "results": {"r²SCAN": {"ballistic_conductance_along": {"[010]": {"in_quanta_of_2e2_over_h": 1.6, "per_area_of_the_cross_section_per_fOhm_m2": 0.762, "the_bulk's_per_fOhm_m2": 0.754, "over_the_bulk's": 1.01, "quanta_with_the_chemical_potential_shifted_by_eV": {"-0.2": 1.05, "-0.1": 1.48, "+0.1": 1.78, "+0.2": 2.1}, "percent_in_the_up_spin": 39, "conductivity_over_the_bulk's_if_all_states_had_one_lifetime": 1.71}}, "density_of_states_at_the_chemical_potential_per_eV_and_atom_of_the_conductor": 0.351, "the_bulk's_density_of_states": 0.721, "work_function_eV": 4.29, "excess_energy_eV_per_atom": 1.836, "excess_energy_per_nominal_surface_J_m2": 2.57, "moments_in_the_atoms'_spheres_muB": {"least": -0.07, "most": 1.21, "sum": 1.45}}, "PBEsol": {"lengths_scaled_by": 0.9958, "ballistic_conductance_along": {"[010]": {"in_quanta_of_2e2_over_h": 2.04, "per_area_of_the_cross_section_per_fOhm_m2": 0.984, "the_bulk's_per_fOhm_m2": 0.751, "over_the_bulk's": 1.31, "quanta_with_the_chemical_potential_shifted_by_eV": {"-0.2": 1.59, "-0.1": 1.72, "+0.1": 2.56, "+0.2": 2.32}, "percent_in_the_up_spin": 43, "conductivity_over_the_bulk's_if_all_states_had_one_lifetime": 1.96}}, "density_of_states_at_the_chemical_potential_per_eV_and_atom_of_the_conductor": 0.646, "the_bulk's_density_of_states": 0.737, "work_function_eV": 4.31, "excess_energy_eV_per_atom": 1.993, "excess_energy_per_nominal_surface_J_m2": 2.81, "moments_in_the_atoms'_spheres_muB": {"least": 0.0, "most": 0.92, "sum": 1.26}}, "RPBE": {"lengths_scaled_by": 1.0103, "ballistic_conductance_along": {"[010]": {"in_quanta_of_2e2_over_h": 1.81, "per_area_of_the_cross_section_per_fOhm_m2": 0.845, "the_bulk's_per_fOhm_m2": 0.739, "over_the_bulk's": 1.14, "quanta_with_the_chemical_potential_shifted_by_eV": {"-0.2": 1.29, "-0.1": 1.59, "+0.1": 2.31, "+0.2": 2.67}, "percent_in_the_up_spin": 44, "conductivity_over_the_bulk's_if_all_states_had_one_lifetime": 1.89}}, "density_of_states_at_the_chemical_potential_per_eV_and_atom_of_the_conductor": 0.485, "the_bulk's_density_of_states": 0.802, "work_function_eV": 4.17, "excess_energy_eV_per_atom": 1.589, "excess_energy_per_nominal_surface_J_m2": 2.18, "moments_in_the_atoms'_spheres_muB": {"least": 0.0, "most": 1.02, "sum": 1.34}}, "PBEsol+SOC": {"no_result": "It's magnetic in PBEsol, and we added spin–orbit coupling only where there are no moments."}}, "agreement_on_the_conductance_per_area": {"[010]": {"range_across_methods_as_percent_of_their_mean": 26, "it_is": "within 3% of the bulk's in at least one method"}}, "inside_the_wire": {"about": "In r²SCAN. The shares of the conductance along [010] weigh each state by its projections on the atoms' spheres, which favour d orbitals.", "a_bond_joins_atoms_of_the_ideal_cut_within_A": 2.94, "percent_of_the_bulk's_bonds_lost": 56, "mean_change_in_a_bond's_length_percent": -3.8, "widest_distance_across_between_nuclei_A": 3.0, "percent_of_atoms_that_lost_a_bond": 100, "percent_of_the_conductance_on_those": 100}, "structure_in_r²SCAN": {"repeat_A": [[4.0088, 0.0, 0.0]], "currents'_directions": {"[010]": [1.0, 0.0, 0.0]}, "atoms_A": [["Ru", 3.007, 4.496, 6.709], ["Ru", 1.002, 2.74, 5.667], ["Ru", 1.002, 4.124, 7.863], ["Si", 3.007, 2.178, 6.435], ["Si", 1.002, 5.086, 5.586]], "their_moments_muB": [0.34, -0.05, 1.24, 0.0, -0.01]}, "notes_on_the_results": {"doubts": ["It has moments in r²SCAN, unlike the bulk in these runs. r²SCAN tends to overestimate a metal's moments, so they may be too large or spurious.", "In r²SCAN a start from larger moments didn't settle or gave no result."]}, "run_times": ["r²SCAN relaxation of a bulk crystal, in VASP, 4 runs (2 to 12 atoms): 14 to 677 s each on 16 vCPUs (AMD EPYC, Intel Xeon).", "r²SCAN bands of a bulk crystal, in VASP (12 atoms): 1,125 s on 32 vCPUs (AMD EPYC).", "PBEsol relaxation of a bulk crystal, in VASP, which ended unfinished (12 atoms): 530 s on 16 vCPUs (Intel Xeon).", "PBEsol relaxation of a bulk crystal, in VASP, 3 runs (2 to 12 atoms): 5 to 168 s each on 16 vCPUs (AMD EPYC, Intel Xeon).", "PBEsol bands of a bulk crystal, in VASP (12 atoms): 835 s on 32 vCPUs (AMD EPYC).", "RPBE relaxation of a bulk crystal, in VASP, 4 runs (2 to 12 atoms): 10 to 547 s each on 16 vCPUs (AMD EPYC, Intel Xeon).", "RPBE bands of a bulk crystal, in VASP (12 atoms): 898 s on 32 vCPUs (Intel Xeon).", "PBEsol bands with spin–orbit coupling of a bulk crystal, in VASP (12 atoms): 3,852 s on 32 vCPUs (AMD EPYC).", "PBEsol relaxation of a wire, in VASP, 2 runs (5 atoms): 164 to 178 s each on 16 vCPUs (AMD EPYC, Intel Xeon).", "r²SCAN relaxation of a wire, in VASP, 2 runs (5 atoms): 189 to 212 s each on 16 vCPUs (AMD EPYC, Intel Xeon).", "r²SCAN single point of a wire, in VASP, 5 runs (5 atoms): 147 to 1,025 s each on 16 vCPUs (AMD EPYC, Intel Xeon).", "r²SCAN relaxation of a wire, in VASP, which ended unfinished (5 atoms): 421 s on 16 vCPUs (Intel Xeon).", "r²SCAN bands of a wire, in VASP (5 atoms): 664 s on 16 vCPUs (AMD EPYC).", "r²SCAN single point of a bulk crystal, in VASP, 2 runs (2 to 12 atoms): 27 to 691 s each on 16 vCPUs (AMD EPYC, Intel Xeon).", "PBEsol bands of a wire, in VASP (5 atoms): 331 s on 16 vCPUs (AMD EPYC).", "PBEsol single point of a wire, in VASP (5 atoms): 63 s on 16 vCPUs (AMD EPYC).", "PBEsol single point of a bulk crystal, in VASP, 2 runs (2 to 12 atoms): 9 to 591 s each on 16 vCPUs (Intel Xeon).", "RPBE bands of a wire, in VASP (5 atoms): 340 s on 16 vCPUs (AMD EPYC).", "RPBE single point of a wire, in VASP (5 atoms): 48 s on 16 vCPUs (AMD EPYC).", "RPBE single point of a bulk crystal, in VASP, 2 runs (2 to 12 atoms): 9 to 493 s each on 16 vCPUs (AMD EPYC)."]}